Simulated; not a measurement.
{"material": "amorphous Al₅₆Si₄₄ oxynitride with 44% N", "nominal_atomic_percent": {"Al": 23.24, "N": 25.74, "O": 32.76, "Si": 18.26}, "how_its_cells_were_made": "The learned potential PET-MAD-S 1.6 cooled 6 melts of about 100 atoms (starting temperature 3600 to 4200 K) at 80 to 91 K/ps, with its pressure corrected to DFT's, to 45% of their starting temperature, and then to 300 K in a few ps. VASP, in r²SCAN+rVV10 without spin, then relaxed each glass's atoms and volume at 0 K. Springs kept the hot anions from pairing. So fast a quench leaves more disorder than a real glass has, and the composition may really crystallise or unmix.", "cell": "Number 4 of 6. One cell's values scatter about the glass's.", "atoms_in_the_cell": {"Al": 24, "N": 26, "O": 33, "Si": 18}, "structure": {"method": "A learned potential's quench, last relaxed in r²SCAN+rVV10 by our DFT code.", "cubic_cell_side_angstrom": 10.445, "positions_angstrom": {"Al": [[7.73, 5.88, 5.71], [3.69, 4.24, 1.67], [10.1, 2.39, 0.73], [5.23, 1.05, 0.36], [7.28, 5.99, 9.17], [1.74, 6.72, 1.83], [7.62, 1.39, 2.43], [2.2, 8.07, 8.13], [7.33, 9.08, 10.23], [3.93, 8.23, 2.87], [4.46, 5.57, 6.39], [2.3, 6.96, 5.05], [0.19, 2.79, 8.17], [0.12, 0.24, 9.42], [5.36, 4.23, 9.73], [4.99, 10.19, 8.2], [7.45, 9.46, 5.27], [3.02, 1.14, 5.8], [9.53, 9.95, 1.7], [6.75, 8.82, 2.47], [7.5, 3.7, 7.68], [9.49, 8.23, 4.19], [10.13, 7.78, 6.64], [6.1, 6.16, 1.13]], "N": [[1.46, 0.19, 5.28], [5.25, 9.27, 3.34], [9.37, 9.34, 10.29], [2.43, 5.23, 6.31], [9.37, 9.36, 5.82], [2.74, 6.45, 8.77], [3.92, 8.74, 9.0], [5.46, 6.14, 9.78], [4.35, 1.28, 4.43], [1.39, 9.07, 9.58], [9.57, 6.64, 5.25], [5.82, 1.33, 2.04], [0.27, 6.64, 0.47], [0.08, 9.14, 3.02], [0.25, 4.06, 4.89], [3.54, 0.27, 0.4], [8.06, 4.12, 4.92], [3.94, 1.08, 7.43], [4.17, 4.17, 7.96], [3.05, 2.58, 2.07], [4.98, 7.07, 7.3], [2.39, 5.23, 1.01], [9.27, 5.43, 2.82], [1.21, 4.23, 8.92], [7.95, 6.04, 0.43], [1.36, 6.33, 3.59]], "O": [[7.88, 3.14, 2.35], [4.0, 6.52, 4.78], [4.68, 6.61, 2.48], [4.99, 2.41, 9.6], [6.14, 10.38, 9.65], [6.16, 9.59, 6.91], [10.24, 4.19, 0.68], [9.75, 1.95, 9.51], [0.14, 0.58, 7.66], [7.67, 5.51, 7.43], [6.64, 5.5, 3.01], [1.4, 2.7, 6.88], [9.19, 3.29, 7.19], [7.83, 8.4, 3.74], [2.85, 8.17, 1.31], [6.23, 2.63, 7.2], [7.08, 4.09, 9.31], [10.1, 7.46, 8.36], [7.75, 10.03, 1.65], [1.12, 1.32, 0.46], [7.08, 0.51, 4.19], [5.28, 4.38, 1.03], [2.6, 8.55, 4.04], [7.24, 7.64, 5.95], [5.89, 5.31, 5.33], [2.16, 0.23, 2.65], [1.53, 7.9, 6.49], [9.42, 1.29, 1.9], [4.31, 4.21, 3.46], [6.42, 8.03, 0.98], [9.52, 1.59, 5.34], [2.69, 2.85, 4.89], [7.22, 7.94, 8.7]], "Si": [[7.92, 4.43, 3.26], [3.73, 2.61, 3.63], [10.37, 0.33, 6.03], [1.15, 5.04, 10.4], [4.76, 2.5, 7.9], [5.48, 0.49, 3.49], [2.49, 1.16, 1.39], [1.68, 3.82, 5.72], [1.49, 9.77, 3.78], [10.41, 8.04, 9.84], [4.37, 7.01, 8.89], [9.34, 5.65, 1.14], [6.37, 7.98, 7.27], [10.4, 5.59, 4.12], [9.35, 3.2, 5.5], [2.55, 4.91, 8.06], [5.14, 5.65, 3.84], [2.97, 9.21, 10.4]]}}, "density": {"method": "The volume that VASP's r²SCAN+rVV10 gave after the learned potential's quench.", "known_error": "It was 4% from the measured density (root mean square) in 45 oxide glasses and dense films.", "g_per_cm3": 2.98}, "thermal_conductivity": {"method": "Calculated by the harmonic theory of Allen and Feldman, in r²SCAN+rVV10 without spin, by our plane-wave PAW DFT code. That relaxed the cell's atoms again at its volume, to 0.003 eV/Å, and found its force constants by perturbation theory, at 500 eV and Γ. They were interpolated to 4×4×4 wavevectors, with the long-ranged forces of the Born charges. A mode's diffusivity sums its couplings to the others by the heat flux, and we gave that sum's delta function a Gaussian's standard deviation of 1.6 meV, which is four spacings of the lower half of the modes. The modes have Bose–Einstein statistics, and the structure is frozen at every temperature. Anharmonicity, the long free paths of sound waves, any electrons' heat and a film's interfaces are left out.", "known_error": "It usually reads low, and it failed its check on films. For about 55 bulk oxide glasses at room temperature, it gave a median 0.8 of the measured value, and 0.65 to 1.1 for eight in ten. About a quarter of those were measured as diffusivities, which we multiplied by our own heat capacities. For 19 oxide and nitride films the median was 0.8 too, but that range was 0.5 to 1.6, and it predicted the changes between one laboratory's films no better than assuming none. In–Zn and In–Ga–Zn oxides read 0.45 to 0.75, and no oxide of Hf or Zr could be checked. Other temperatures are nearly unchecked, and the cold values can be much lower still, as Si₃N₄'s was at 100 K.", "cautions": ["Some of these results are doubtful; see the notes after them."], "at_300_k_w_per_m_k": 1.33, "along_x_y_and_z_at_300_k_w_per_m_k": [1.26, 1.32, 1.4], "by_temperature_w_per_m_k": {"100 K": 0.508, "150 K": 0.807, "200 K": 1.04, "250 K": 1.2, "300 K": 1.33, "400 K": 1.49, "500 K": 1.59, "600 K": 1.65}, "notes_on_the_results": {"cautions": ["In this cell, halving or doubling the Gaussian changes the value at 100 K by 13%."]}}, "dielectric_response": {"method": "Perturbation theory in r²SCAN+rVV10 by our DFT code, on a shifted 2×2×2 mesh, with the ions' part from the harmonic modes at Γ. One soft mode can dominate that part in a cell.", "known_error": "These weren't themselves checked against measurements. In 356 oxide cells both constants were a median 2% above those of a method in VASP, whose static constant erred by about 25% against measured oxides. That one was 1.6 to 1.8 times too high for five of nine films with much La or Zr, and only 0.4 to 0.6 of the four highest measured constants, those of Nb₂O₅, SrTa₂O₆, LaLuO₃ and a bismuth borate.", "electronic_dielectric_constant": 3.29, "static_dielectric_constant": 8.44, "mean_born_charges_e": {"Al": 2.81, "N": -2.25, "O": -1.96, "Si": 3.11}}, "run_times": ["r²SCAN+rVV10 relaxation, perturbation theory with a field and Allen–Feldman sums in our DFT code (101 atoms): 368 s on 16 vCPUs (AMD EPYC)."]}